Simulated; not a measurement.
{"formula": "Lu5Ge3O", "space_group": "I4/mcm", "property": "electric field gradients and quadrupole couplings", "method": {"name": "r²SCAN", "program": "dft", "known_error": "In our tests on 74 crystals, none a known magnet or with a U, 83 quadrupole couplings lay typically 10% from the measured ones, but small ones can be far off, and in four salts with nearly degenerate d orbitals Fe's Mössbauer splittings were mostly 1.6 to 3 times too large."}, "notes": ["The gradients are for atoms at rest. Vzz is the tensor's principal value of largest size. A coupling is the size of eQVzz/h, for the isotope's tabulated quadrupole moment Q (Stone, IAEA, INDC(NDS)-0833, 2021). A site's number counts its element's sites in the structure's order.", "Spin–orbit coupling is left out, which can move the gradients at and beside Lu. In our tests it moved some heavy elements' by next to nothing, and Bi's in Bi₂Se₃ by over half.", "The gradients are those of the magnetic state, whose order, uneven filling of the orbitals or slight distortion can give a site a gradient or an asymmetry that the structure's symmetry forbids. Where it makes a site's atoms differ, the largest is given. An NQR line leaves out the hyperfine field of that order, which would split it."], "caution": "Some of these results are doubtful; see the notes after them.", "structure": {"cell": {"a": 7.613, "c": 13.002}, "sites": [["Lu", "4c", 0, 0, 0], ["Lu", "16l", 0.1538, 0.6538, 0.1442], ["Ge", "4a", 0, 0, 0.25], ["Ge", "8h", 0.3531, 0.8531, 0], ["O", "4b", 0, 0.5, 0.25]], "relaxed_in": "r²SCAN", "starting_structure": "a guess, made by putting other elements into a known structure and scaling its cell"}, "values": {"sites": {"Lu1": {"Vzz_1e21_V_per_m2": 24.7, "asymmetry": 0.0, "isotope": "175Lu", "quadrupole_coupling_size_MHz": 2081, "highest_NQR_line_MHz": 446}, "Lu2": {"Vzz_1e21_V_per_m2": -25.2, "asymmetry": 0.23, "isotope": "175Lu", "quadrupole_coupling_size_MHz": 2128, "highest_NQR_line_MHz": 454}, "Ge1": {"Vzz_1e21_V_per_m2": -0.01}, "Ge2": {"Vzz_1e21_V_per_m2": 4.59, "asymmetry": 0.26, "isotope": "73Ge", "quadrupole_coupling_size_MHz": 21.7, "highest_NQR_line_MHz": 3.61}, "O": {"Vzz_1e21_V_per_m2": 0.09, "asymmetry": 0.0, "Vzz_axis": "along c", "isotope": "17O", "quadrupole_coupling_size_MHz": 0.055, "highest_NQR_line_MHz": 0.017}}}, "ground_state": {"method": "r²SCAN", "program": "dft", "energy_above_hull_meV_per_atom": 33, "magnetic_order": "ferromagnetic"}, "notes_on_the_results": {"notes": ["At O, a coarser mesh of k-points changes the gradient by 17%.", "By Löwdin's projections, O's p orbital along the axis of Vzz holds 1.63 electrons, and the two across it 1.64 each on average. These counts move charge from anions to cations, so they compare only between sites with like neighbours, and to about 0.03 electron. In our tests an imbalance of under 0.2 electron followed the gradient poorly.", "At Lu1, Lu2, Ge1 and Ge2, a coarser mesh of k-points may change the gradient by up to a quarter, or by 0.04 × 10²¹ V/m² where it is small.", "At Ge1 the asymmetry comes out as 0.00, and 73Ge's coupling and highest NQR line as 0.033 and 0.006 MHz. Only Vzz is given as a value, and it shows only that the gradient is near zero, since in a metal so small a one may be mostly the k-mesh's noise.", "The remaining notes are on the crystal's structure and ground state.", "The crystal lies 33 meV per atom above another structure of this formula, one built by analogy with a form of La₅Ge₃O, in space group P6_3/mcm.", "DFT often gives a metal weak moments that the real one lacks, so this one's may not be real."]}, "run_times": {"this_property": ["r²SCAN single point with electric field gradients, 2 runs (18 atoms, spin-polarised): 42 s (245 k-points) and 2.0 min (600 k-points) on 16 vCPUs (AMD EPYC).", "r²SCAN single point (18 atoms, 245 k-points, spin-polarised): 45 s on 16 vCPUs (AMD EPYC).", "Together these used 56 vCPU-minutes."]}}